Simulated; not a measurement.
{"formula": "BaCdP2O7", "space_group": "P-1", "property": "electronic permittivity and Born charges", "method": {"name": "HSE06 perturbation theory, with the ions held, on the structure from r²SCAN", "program": "dft", "known_error": "In our tests of HSE06 on 19 crystals without moments, the electronic permittivity was typically 2% from the measured one, and at worst 35% too low."}, "notes": ["The indices and the reflectance, at normal incidence, hold well below the gap and above the vibrations, and the polarisability is by Clausius and Mossotti's relation. A single permittivity is a mean over directions, and the single index and the reflectance follow from the mean electronic permittivity. The principal indices are listed lowest first, and the birefringence is their spread.", "Tensors have x along a and y in the plane of a and b, and a Born tensor is that of the atom at its site's listed position, with a row for each direction of the field. An element's sites are numbered in the structure's order.", "The structure's stability wasn't tested in HSE06.", "The remaining notes are on the crystal's structure and ground state.", "The gap in r²SCAN is typically 20 to 30% too narrow, by our tests."], "structure": {"cell": {"a": 5.667, "b": 7.049, "c": 7.655, "alpha": 78.61, "beta": 89.62, "gamma": 86.54}, "sites": [["Ba", "2i", 0.2352, 0.2356, 0.4365], ["Cd", "2i", 0.2116, 0.3471, 0.9008], ["P", "2i", 0.2797, 0.8337, 0.9052], ["P", "2i", 0.2811, 0.7315, 0.2991], ["O", "2i", 0.0657, 0.6082, 0.3141], ["O", "2i", 0.0893, 0.689, 0.892], ["O", "2i", 0.2308, 0.0313, 0.7904], ["O", "2i", 0.2674, 0.8735, 0.1068], ["O", "2i", 0.2739, 0.8584, 0.4371], ["O", "2i", 0.4755, 0.26, 0.1183], ["O", "2i", 0.4913, 0.3972, 0.6906]], "relaxed_in": "r²SCAN", "starting_structure": "a measured one from the Crystallography Open Database"}, "values": {"electronic_permittivity": 2.82, "refractive_index": 1.68, "principal_refractive_indices": [1.673, 1.674, 1.693], "birefringence": 0.02, "reflectance_below_the_gap": 0.064, "electronic_polarisability_Å3_per_formula_unit": 13.5, "electronic_permittivity_tensor": [[2.86, -0.01, 0], [-0.01, 2.8, 0], [0, 0, 2.8]], "born_charges_e": [{"site": "Ba", "mean": 2.78, "tensor": [[2.52, -0.04, -0.06], [-0.06, 2.85, -0.12], [-0.05, 0.01, 2.96]]}, {"site": "Cd", "mean": 2.45, "tensor": [[2.76, -0.08, 0.03], [-0.14, 2.41, 0.14], [0, 0.04, 2.19]]}, {"site": "P1", "mean": 3.52, "tensor": [[3.69, 0.12, -0.05], [0.19, 3.54, -0.37], [0.01, -0.1, 3.33]]}, {"site": "P2", "mean": 3.42, "tensor": [[3.66, 0.03, 0.01], [0.13, 3.08, 0.3], [0, -0.03, 3.53]]}, {"site": "O1", "mean": -1.79, "tensor": [[-2.24, -0.35, -0.08], [-0.32, -1.7, 0.03], [-0.03, 0.1, -1.42]]}, {"site": "O2", "mean": -1.8, "tensor": [[-2.1, -0.6, 0.08], [-0.51, -2.0, 0], [0.02, -0.07, -1.3]]}, {"site": "O3", "mean": -1.69, "tensor": [[-1.19, 0.08, -0.06], [0.08, -2.2, 0.56], [-0.08, 0.62, -1.67]]}, {"site": "O4", "mean": -1.76, "tensor": [[-1.07, -0.02, 0.03], [-0.03, -1.15, 0.05], [0.01, 0.13, -3.06]]}, {"site": "O5", "mean": -1.71, "tensor": [[-1.48, -0.01, -0.04], [0, -2.03, -0.53], [-0.03, -0.67, -1.63]]}, {"site": "O6", "mean": -1.72, "tensor": [[-2.35, 0.51, 0.04], [0.42, -1.31, -0.03], [0.09, -0.04, -1.49]]}, {"site": "O7", "mean": -1.7, "tensor": [[-2.18, 0.36, 0.11], [0.24, -1.49, -0.03], [0.07, 0.01, -1.43]]}]}, "ground_state": {"method": "r²SCAN", "program": "dft", "energy_above_hull_meV_per_atom": 0, "magnetic_order": "none"}, "run_times": {"this_property": ["HSE06 single point (22 atoms, 8 k-points): 17 s on 16 vCPUs (AMD EPYC).", "HSE06 DFPT permittivity and Born charges with their ground state (22 atoms, 8 k-points, further k-points of its own for the field's response): 76 s on 16 vCPUs (AMD EPYC).", "Together these used 25 vCPU-minutes."]}}